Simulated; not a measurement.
{"formula": "LiGaO2", "space_group": "Pna2_1", "property": "an insulator's optical gap, which is its quasiparticle gap less the exciton's binding", "method": {"name": "G₀W₀ with the Bethe–Salpeter equation, starting from the crystal as relaxed in r²SCAN", "program": "dft", "as_run": ["Optical gap by G₀W₀ and the Bethe–Salpeter equation, in the DFT code, from r²SCAN's states on its structure from r²SCAN. Spin–orbit coupling, phonons and the ions' screening are left out."], "by_quantity": ["optical gap: G₀W₀ and the Bethe–Salpeter equation, for the lowest exciton, which may be dark or indirect"], "in_general": "The lowest singlet exciton's binding energy is taken off G₀W₀'s gap from r²SCAN, which copper can make 1 eV too low. Spin–orbit coupling, phonons and the ions' screening are left out. The result missed 45 measured optical gaps above 3 eV by 0.4 eV on average, against HSE06's 0.8. It was 0.3 eV too high in d⁰ and f⁰ oxides under 5 eV, probably partly because our basis is incomplete, and averaged 0.3 too low above 5 eV. The DFT code calculates the quasiparticle levels and solves the equation. Our own scripts extrapolate both in k-points and basis, subtract the binding from the gap, and use the Wannier–Mott formula for an exciton that is too wide.", "caveats": ["No parameter was fitted to measurement, but r²SCAN is G₀W₀'s usual start here because it came nearest to measured gaps in tests, which may have included this crystal."]}, "notes": ["Optical gap by G₀W₀ and the Bethe–Salpeter equation, in the DFT code, from r²SCAN's states on its structure from r²SCAN. Spin–orbit coupling, phonons and the ions' screening are left out."], "structure": {"cell": {"a": 5.394, "b": 6.35, "c": 5.007}, "sites": [["Li", "4a", 0.0821, 0.1243, 0], ["Ga", "4a", 0.0828, 0.6261, -0.0042], ["O", "4a", 0.07, 0.6133, 0.6258], ["O", "4a", 0.0911, 0.1374, 0.6053]], "relaxed_in": "r²SCAN", "starting_structure": "a measured one from the Crystallography Open Database"}, "values": {"optical_gap_by_G₀W₀_and_the_Bethe–Salpeter_equation_in_eV": 5.72, "energy_of_the_lowest_direct_exciton_by_G₀W₀_and_the_Bethe–Salpeter_equation_in_eV": 5.72, "excess_of_the_least_direct_gap_over_the_band_gap_by_G₀W₀_before_the_exciton_in_eV": 0, "binding_energy_of_the_exciton_that_the_optical_gap_counts_in_eV": 0.48, "band_gap_by_G₀W₀_before_the_exciton_in_eV": 6.2, "is_found_to_have_a_dark_or_weak_lowest_exciton_with_no_bright_line_within_0.4_eV_(counted_as_no_if_its_brightness_isn't_calculated)": false}, "notes_on_the_results": {"notes": ["Band gap by G₀W₀: 6.20 eV, direct, at Γ.", "On r²SCAN's bands, all moved by one shift, the equation binds the lowest singlet exciton by 0.52 eV below the least direct gap, with an electronic permittivity of 2.87 in the random-phase approximation, after numerical corrections to the 0.57 and 0.53 eV that meshes of 128 and 256 k-points give. On G₀W₀'s own levels, by a run on a coarse mesh, that becomes 0.48 eV.", "The lowest singlet is bright.", "Optical gap: 5.72 eV, with a numerical error of about 0.09 eV."], "on_the_method": {"uncertainty_of_the_calculation": {"optical gap": "0.09 eV"}}}, "run_times": {"this_calculation": ["G₀W₀@r²SCAN quasiparticle energies with their ground state, 5 runs (16 atoms): from 28 s (4 k-points, 445 bands, 100 eV screening cutoff) to 16 min (32 k-points, 445 bands, 100 eV screening cutoff) on 4 vCPUs (AMD EPYC), summing to 32 min.", "G₀W₀@r²SCAN quasiparticle energies with their ground state (16 atoms, 4 k-points, 1,705 bands, 260 eV screening cutoff): 3.9 min on 16 vCPUs (AMD EPYC).", "r²SCAN single point with band energies, 2 runs (16 atoms): 6 s (54 k-points, bands at 7 k-points) and 22 s (240 k-points, bands at 20 k-points) on 4 vCPUs (AMD EPYC).", "r²SCAN single point with band energies (16 atoms, 240 k-points, bands at 53 k-points): 14 s on 16 vCPUs (AMD EPYC).", "r²SCAN DFPT permittivity and Born charges with their ground state (16 atoms, 72 k-points, 288-point k-mesh for the field's response in a reduced basis, 640-point k-mesh for the sum of the electric susceptibility): 1.8 min on 16 vCPUs (Intel Xeon).", "BSE@r²SCAN singlet and triplet excitons with their ground state and RPA screening, 5 runs (16 atoms): from 19 s (36 k-points, 15 valence and 2 conduction bands, 138 empty bands in the screening, 50 eV screening cutoff) to 11 min (256 k-points, 15 valence and 2 conduction bands, 138 empty bands in the screening, 50 eV screening cutoff) on 16 vCPUs, summing to 14 min.", "BSE@G₀W₀@r²SCAN singlet exciton with its quasiparticle energies and ground state (16 atoms, 128 k-points, 15 valence and 2 conduction bands, 389 empty bands in the screening, 100 eV screening cutoff): 40 min on 16 vCPUs (Intel Xeon).", "Together these used 18 vCPU-hours."]}}